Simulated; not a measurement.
{"formula": "Ba4MgAu", "space_group": "P2_1/m", "property": "orbital make-up of the electronic states", "method": {"name": "r²SCAN, with Löwdin's projections of the states", "program": "our DFT code", "known_error": "In our tests on 61 crystals, our DFT code and VASP agreed within 0.05 eV on a centre and 1 point on a share nine times in ten, but another choice of orbitals often changes a share by 10 to 60% of itself, and typically moves a centre by 0.1 eV, or by 0.3 for an early metal's d and 0.7 for a metal's p."}, "notes": ["Our DFT code projects the states on free atoms' orbitals, made orthogonal by Löwdin's method, and our own script averages over energy, so counts and shares are approximate.", "The values leave out spin–orbit coupling."], "caution": "Some of these results are doubtful; see the notes after them.", "structure": {"cell": {"a": 6.588, "b": 8.951, "c": 9.599, "beta": 101.66}, "sites": [["Ba", "2e", 0.1144, 0.25, 0.0557], ["Ba", "2e", 0.7751, 0.25, 0.6396], ["Ba", "4f", 0.3397, 0.5203, 0.7595], ["Mg", "2e", 0.2204, 0.25, 0.4328], ["Au", "2e", 0.5968, 0.25, 0.9563]], "relaxed_in": "r²SCAN", "starting_structure": "a calculated one from the Alexandria database"}, "values": {"filled_shells": null, "shares_at_the_fermi_level_percent": null}, "ground_state": {"method": "r²SCAN", "program": "our DFT code", "energy_above_hull_meV_per_atom": 58, "magnetic_order": "ferromagnetic", "kind_of_order_is_decided_in_this_method": false}, "notes_on_the_results": {"notes": ["A run for this analysis departs from the ground state's: a moment differs by 0.61 μB. So one of the two isn't converged, or they are in different states. For that reason its figures, which follow, don't count as the crystal's values. Filled states per atom, of the shells that this analysis covers, with their centre, and in brackets their mean energies around the 10% and the 90% mark: Ba 5p, 6.0 electrons at −14.57 eV (−14.84 to −14.35); Au 5d, 9.8 electrons at −4.67 eV (−4.77 to −4.57). Energies are from the Fermi level, and states are counted down to −12 eV, or −17 for Ba 5p. A shell may have gaps between its marks, and a little weight in a distant band can pull either one far out.", "A run for this analysis departs from the ground state's: a moment differs by 0.61 μB. So one of the two isn't converged, or they are in different states. For that reason its figures, which follow, don't count as the crystal's values. States at the Fermi level, per eV and per atom of each element: Ba 5d 1.121 and Au 5d 0.046. So the states there are 76% Ba 5d, 1% Au 5d and 24% in other orbitals. The d shell of Ba is wide enough to take in part of its neighbours' states, so its share can be too high. All the states, of both spins, per eV and atom: 0.987 at the Fermi level. Below it they average 1.140 over 0.3 eV and 0.778 over 1.5 eV, and above it 1.342 and 1.321. Within 1.5 eV of the Fermi level, and averaged over about 0.1 eV, that density is highest (1.59) at +1.25 eV. Unaveraged, it is under 0.002, as in a gap or a very light band, from about −2.48 to −1.48 eV.", "The remaining notes are on the crystal's structure and ground state.", "The magnetic order is undecided, since a rougher run with opposed spins, which are slight within the atomic spheres, ended near or below parallel spins and wasn't followed up. DFT often gives a metal weak moments that the real one lacks, so this one's may not be real."]}, "run_times": {"this_property": ["Our DFT code, r²SCAN single point with density of states, 6 runs (12 atoms, 560-point k-mesh for the density of states, spin-polarised): from 5.9 min (96 k-points) to 15 min (324 k-points) on 16 vCPUs (AMD EPYC), summing to 54 min.", "Our DFT code, r²SCAN single point with density of states, 2 runs (12 atoms, 324 k-points, 560-point k-mesh for the density of states, spin-polarised): 7.8 min each on 32 vCPUs (AMD EPYC).", "Together these used 23 vCPU-hours.", "Of these, the runs added for the analysis of the shells (methods run: r²SCAN) used 12 vCPU-hours.", "Of these, the runs added for the analysis of the Fermi level (methods run: r²SCAN) used 11 vCPU-hours.", "A calculation may also rest on runs that weren't added for it."]}}